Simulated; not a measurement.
{"about": "The threshold displacement energy is the least kinetic energy that one atom of a crystal has to be given for a defect to be left behind. It decides which ions and electrons damage the crystal in plasma etching, ion implantation and electron microscopy, and it depends strongly on the direction of the kick.", "case": "N off the threefold axes, bonded to 3 Si, in Si3N4 (β-Si₃N₄ structure), kicked in one direction (random direction 4, along [−0.03 −0.1 0.13 1], 60° from pointing at a bonded neighbour)", "series": ["Displacing N off the threefold axes, bonded to 3 Si, in Si3N4 (β-Si₃N₄ structure), as the kick's direction (indexed in hexagonal axes) changes", "Displacing an atom X off the threefold axes, bonded to 3 A, in crystals A3X4 of the β-Si₃N₄ structure, with the kick's direction fixed (random direction 4, along [−0.03 −0.1 0.13 1], 60° from pointing at a bonded neighbour), as the crystal changes"], "method": "Born–Oppenheimer molecular dynamics in r²SCAN, in VASP (plane waves to 400 eV, the PAW files Si_GW, N_GW_new, the Γ point alone, no spin, and Gaussian smearing of 0.1 eV), in a cell of 182 atoms at the lattice constants of r²SCAN. One atom of the relaxed crystal is given the kick, and our own velocity Verlet integrator moves the atoms on VASP's forces. Friction on the half of the atoms that lie farthest from the kick stands in for the rest of the crystal. A trajectory ends once every atom is back on a site of its own element, though not necessarily its first one, or once the damage has stopped changing. What is left is then relaxed, and counts as damage if an atom is still out of place and the cell lies over 0.5 eV above the perfect one. The kick is raised in strides of 20%, or more while no atom gets far, and the first stride that leaves damage is halved. Where an atom first went over 1.8 bonds and came back, at under two thirds of the threshold, the kicks 9.5% on either side are tried too.", "limits": "The nuclei are classical and start at rest, with no thermal or zero-point motion, which would blur the threshold. The electrons stay in their lowest state without spin, so excited states and doping play no part. The cell as a whole is neutral, though a vacancy and an interstitial in it can take opposite charges. Damage counts as lasting if it's still there at the end, however small the barrier to its healing, so much of it may not survive at room temperature. A stronger kick doesn't always leave more damage, and a narrow window of damage can be missed between the kicks that were tried, or below them.", "tests_of_the_method": "The cell's size, the friction and the rules for ending a trajectory were tested without DFT, on 180 thresholds in eight classical models of Si, diamond, SiC, GaN, CdTe, quartz and MgO, against longer runs in cells of about 4,000 atoms with no friction, and with the damage relaxed in both. Of the thresholds for any damage, 60% were the same and 86% within 20%, but 8% differed by over a factor of 1.5, and those for a vacancy and an interstitial did about as well. In the same models a search in steps of 9.5% found a lower window of damage in a tenth of the cases, a median 30% lower. The PAW files' errors at short range are from two free atoms' energy in r²SCAN, in VASP at 400 eV, less that with all electrons, in PySCF. Of 24 relaxed vacancy–interstitial pairs that were drawn at random (in Al2O3, AlN, GaAs, Ge, MgO, Si3N4, SiC, SiGe, SiO2), and run for 0.5 ps at about 250 K, 24 lasted. ", "lab_check": "In crystals of this sort these thresholds haven't been checked against measurements. In oxides, the same method's least thresholds for O came out 60% and 72% under two measured ones.", "crystal_in_r²SCAN": {"name": "Si3N4 (β-Si₃N₄ structure)", "axes_in_which_directions_are_indexed_Å": {"a": [7.602, 0.0, 0.0], "b": [-3.801, 6.584, 0.0], "c": [0.0, 0.0, 2.905]}, "volume_per_atom_Å³": 10.39, "masses_Da": {"Si": 28.08, "N": 14.01}, "shortest_distance_between_the_supercell's_images_Å": 13.2, "the_struck_atom's_bonds_Å": {"Si": [1.73, 1.74, 1.74]}, "the_struck_atom's_Bader_charge": -2.31, "mean_Bader_charges": {"Si": 3.08, "N": -2.31}}, "direction": {"name": "random direction 4, along [−0.03 −0.1 0.13 1], 60° from pointing at a bonded neighbour", "unit_vector": [-0.096, -0.45, 0.888], "atoms_near_its_line": [{"element": "Si", "ahead_Å": 0.79, "aside_Å": 1.54}, {"element": "Si", "ahead_Å": 0.86, "aside_Å": 1.51}, {"element": "N", "ahead_Å": 2.37, "aside_Å": 1.51}, {"element": "N", "ahead_Å": 2.58, "aside_Å": 1.34}, {"element": "Si", "ahead_Å": 3.37, "aside_Å": 0.27}, {"element": "N", "ahead_Å": 4.95, "aside_Å": 0.55}]}, "threshold_displacement_energy_in_r²SCAN": {"for_any_lasting_damage": {"eV": 53.8, "between_eV": [51.4, 56.3]}, "for_a_vacancy_and_an_interstitial": {"eV": 53.8, "between_eV": [51.4, 56.3]}, "about": "Each is the middle of the two kicks that it lies between. The second needs an empty site: one that is left over when as many sites as possible are each given an atom of their own, within 0.8 of their shortest bond, or 0.65 for an atom of another element that has a nearer site. The second is usually sought up to three times the first, or 153 eV. The first also counts switched bonds and swapped atoms, if they cost over 0.5 eV. Either counts damage among any of the crystal's elements, and not only the struck one."}, "kicks_tried_in_r²SCAN": [{"kick_eV": 11.9, "outcome": "no damage: the crystal healed", "farthest_move_of_the_struck_atom_Å": 1.47, "most_kinetic_energy_of_another_atom_eV": 1.4, "fs": 63, "steps": 33, "drift_in_energy_as_percent_of_the_kick": 0.7}, {"kick_eV": 14.3, "outcome": "no damage: the crystal healed", "farthest_move_of_the_struck_atom_Å": 1.68, "most_kinetic_energy_of_another_atom_eV": 1.2, "fs": 70, "steps": 38, "drift_in_energy_as_percent_of_the_kick": 0.8}, {"kick_eV": 17.2, "outcome": "no damage: the crystal healed", "farthest_move_of_the_struck_atom_Å": 1.92, "most_kinetic_energy_of_another_atom_eV": 1.4, "fs": 107, "steps": 57, "drift_in_energy_as_percent_of_the_kick": 1.4}, {"kick_eV": 20.6, "outcome": "no damage: the crystal healed", "farthest_move_of_the_struck_atom_Å": 2.08, "most_kinetic_energy_of_another_atom_eV": 2.4, "fs": 93, "steps": 59, "drift_in_energy_as_percent_of_the_kick": 0.9}, {"kick_eV": 24.8, "outcome": "no damage: the crystal healed", "farthest_move_of_the_struck_atom_Å": 2.18, "most_kinetic_energy_of_another_atom_eV": 4.9, "fs": 113, "steps": 73, "drift_in_energy_as_percent_of_the_kick": 1.2}, {"kick_eV": 29.7, "outcome": "no damage: the crystal healed", "farthest_move_of_the_struck_atom_Å": 2.26, "most_kinetic_energy_of_another_atom_eV": 8.1, "fs": 129, "steps": 90, "drift_in_energy_as_percent_of_the_kick": 0.9}, {"kick_eV": 35.7, "outcome": "no damage: the crystal healed", "farthest_move_of_the_struck_atom_Å": 2.33, "most_kinetic_energy_of_another_atom_eV": 12.2, "fs": 122, "steps": 92, "drift_in_energy_as_percent_of_the_kick": 0.4}, {"kick_eV": 42.8, "outcome": "no damage: the crystal healed", "farthest_move_of_the_struck_atom_Å": 2.4, "most_kinetic_energy_of_another_atom_eV": 17.4, "fs": 156, "steps": 107, "drift_in_energy_as_percent_of_the_kick": 0.5}, {"kick_eV": 51.4, "outcome": "no damage: the crystal healed", "farthest_move_of_the_struck_atom_Å": 2.95, "most_kinetic_energy_of_another_atom_eV": 23.6, "fs": 302, "steps": 160, "drift_in_energy_as_percent_of_the_kick": 0.4}, {"kick_eV": 56.3, "outcome": "damage (empty sites: 1 N; atoms between sites or sharing one: 1 N)", "farthest_move_of_the_struck_atom_Å": 3.45, "most_kinetic_energy_of_another_atom_eV": 27.3, "stored_energy_eV": 10.77, "fs": 335, "steps": 168, "drift_in_energy_as_percent_of_the_kick": -0.2}, {"kick_eV": 61.6, "outcome": "damage (empty sites: 1 N; atoms between sites or sharing one: 2 N)", "farthest_move_of_the_struck_atom_Å": 3.8, "most_kinetic_energy_of_another_atom_eV": 31.1, "stored_energy_eV": 9.93, "fs": 364, "steps": 181, "drift_in_energy_as_percent_of_the_kick": 0.0}], "course_of_the_weakest_damaging_kick_in_r²SCAN": {"kick_eV": 56.3, "columns": ["fs", "the struck atom's distance from its site, Å", "its kinetic energy, eV", "the cell's potential energy, eV"], "rows": [[2.43, 0.67, 51.92, 4.4], [3.67, 0.99, 48.9, 7.31], [5.37, 1.43, 44.53, 11.43], [7.62, 1.96, 38.5, 16.69], [11.89, 2.49, 3.7, 26.51], [17.38, 2.22, 8.34, 21.3], [26.09, 2.1, 5.73, 26.95], [38.86, 2.58, 4.7, 40.42], [58.11, 3.16, 1.47, 40.29], [88.94, 3.27, 0.38, 34.96], [130.76, 3.02, 0.1, 27.41], [195.1, 3.24, 0.11, 25.63], [293.67, 3.21, 0.15, 21.63]], "highest_potential_energy": {"eV": 42.04, "as_percent_of_the_kick": 75, "fs": 62.6, "the_struck_atom's_distance_from_its_site_Å": 3.23}, "most_kinetic_energy_of_another_atom": {"element": "Si", "eV": 27.28, "fs": 13.3}, "closest_approaches_Å": {"N–N": 1.42, "N–Si": 1.03, "Si–Si": 1.74}, "error_of_the_PAW_files_for_two_free_atoms_that_close_as_percent_of_the_kick": {"N–N": 0.1, "N–Si": -0.6, "Si–Si": 0.0}}, "what_it_leaves_in_r²SCAN": {"kick_eV": 56.3, "the_struck_atom_ends": "between sites, 3.4 Å from its start", "empty_sites": [{"element": "N", "from_the_struck_atom's_site_Å": 0.0}], "atoms_out_of_place": 1, "those_atoms": [{"atom": "the struck N (number 8)", "moved_Å": 3.43, "nearest_site": "N", "from_that_site_Å": 1.49, "from_the_nearest_empty_site_or_its_periodic_image_Å": 3.43, "neighbours_Å": [["N", 1.61], ["Si", 1.73], ["Si", 2.03]]}], "atoms_that_took_a_like_atom's_site": 0, "stored_energy_eV": 10.77, "stored_as_percent_of_the_kick": 19}, "energies_by_method": {"about": "Single points in VASP, without spin, on the r²SCAN structures from the kick of 56.3 eV, each less the perfect cell's energy in the same method. They show how far the methods agree on the energies behind the threshold, and aren't thresholds themselves.", "potential_energy_of_its_highest_frame": {"r²SCAN": {"eV": 42.04}, "PBEsol": {"eV": 39.12, "percent_over_r²SCAN": -6.9}, "RPBE": {"eV": 40.01, "percent_over_r²SCAN": -4.8}, "HSE06": {"eV": 42.22, "percent_over_r²SCAN": 0.4}, "with_other_settings": {"r²SCAN on four k-points": {"eV": 42.06, "percent_over_r²SCAN": 0.0}}, "the_methods_agree_on_its_sign": true}, "energy_stored_in_the_relaxed_damage": {"r²SCAN": {"eV": 10.77}, "PBEsol": {"eV": 9.85, "percent_over_r²SCAN": -8.5}, "RPBE": {"eV": 9.97, "percent_over_r²SCAN": -7.4}, "HSE06": {"eV": 10.79, "percent_over_r²SCAN": 0.2}, "with_other_settings": {"r²SCAN on four k-points": {"eV": 10.78, "percent_over_r²SCAN": 0.1}}, "the_methods_agree_on_its_sign": true}, "spin": "In r²SCAN, a start from parallel moments on the atoms around the damage finds no lower state with spin."}, "projectiles_from_r²SCAN's_threshold_for_any_damage": {"about": "The least energy with which each could hand a free atom of this element 53.8 eV, in one head-on collision. These aren't a real ion's thresholds: it loses energy on its way in and pushes on several atoms at once, but in a compound can hand on more by way of another element's atom.", "ions_eV": {"H": 215.0, "He": 77.8, "B": 54.7, "F": 55.1, "Ar": 70.0, "As": 101.0, "Xe": 154.0}, "electron_keV": 271.0}, "structures": {"about": "Lengths are in Å, positions are Cartesian, and atoms are counted from 0.", "primitive_cell": {"symbols": ["Si", "Si", "Si", "Si", "Si", "Si", "N", "N", "N", "N", "N", "N", "N", "N"], "cell": [[7.6021, 0.0, 0.0], [-3.8011, 6.5836, 0.0], [0.0, 0.0, 2.9051]], "positions": [[-1.592, 5.0628, 2.1788], [5.3931, 1.5208, 0.7263], [3.5885, 3.9102, 0.7263], [0.2125, 2.6735, 2.1788], [1.3795, 5.431, 2.1788], [2.4215, 1.1527, 0.7263], [0.0, 4.3891, 2.1788], [3.8011, 2.1945, 0.7263], [2.3935, 0.2036, 2.1788], [1.4075, 6.38, 0.7263], [-2.428, 4.6126, 0.7263], [6.229, 1.9711, 2.1788], [2.7806, 4.409, 2.1788], [1.0204, 2.1746, 0.7263]]}, "struck_atom_of_the_primitive_cell": 8, "supercell_in_primitive_vectors": [[2, 1, 0], [1, -1, 1], [1, 0, -4]], "struck_atom_of_the_supercell": {"number": 8, "starts_at": [2.394, 0.204, 2.179]}, "supercell_after_the_kick_of_56.3_eV": {"symbols": ["Si", "Si", "Si", "Si", "Si", "Si", "N", "N", "N", "N", "N", "N", "N", "N", "Si", "Si", "Si", "Si", "Si", "Si", "N", "N", "N", "N", "N", "N", "N", "N", "Si", "Si", "Si", "Si", "Si", "Si", "N", "N", "N", "N", "N", "N", "N", "N", "Si", "Si", "Si", "Si", "Si", "Si", "N", "N", "N", "N", "N", "N", "N", "N", "Si", "Si", "Si", "Si", "Si", "Si", "N", "N", "N", "N", "N", "N", "N", "N", "Si", "Si", "Si", "Si", "Si", "Si", "N", "N", "N", "N", "N", "N", "N", "N", "Si", "Si", "Si", "Si", "Si", "Si", "N", "N", "N", "N", "N", "N", "N", "N", "Si", "Si", "Si", "Si", "Si", "Si", "N", "N", "N", "N", "N", "N", "N", "N", "Si", "Si", "Si", "Si", "Si", "Si", "N", "N", "N", "N", "N", "N", "N", "N", "Si", "Si", "Si", "Si", "Si", "Si", "N", "N", "N", "N", "N", "N", "N", "N", "Si", "Si", "Si", "Si", "Si", "Si", "N", "N", "N", "N", "N", "N", "N", "N", "Si", "Si", "Si", "Si", "Si", "Si", "N", "N", "N", "N", "N", "N", "N", "N", "Si", "Si", "Si", "Si", "Si", "Si", "N", "N", "N", "N", "N", "N", "N", "N"], "cell": [[11.4032, 6.5836, 0.0], [11.4032, -6.5836, 2.9051], [7.6021, 0.0, -11.6204]], "positions": [[-1.59, 5.08, 2.18], [5.43, 1.53, 0.74], [3.61, 3.92, 0.73], [0.25, 2.72, 2.14], [1.4, 5.45, 2.17], [2.44, 1.17, 0.72], [0.01, 4.42, 2.16], [3.82, 2.19, 0.75], [-0.99, 0.59, 2.61], [1.43, 6.4, 0.72], [-2.42, 4.61, 0.73], [6.26, 1.99, 2.19], [2.79, 4.41, 2.17], [1.05, 2.17, 0.71], [6.01, 5.05, -6.54], [13.02, 1.51, -8.0], [11.2, 3.91, -8.0], [7.8, 2.66, -6.54], [8.99, 5.42, -6.55], [10.01, 1.17, -8.0], [7.61, 4.38, -6.55], [11.41, 2.18, -8.02], [9.98, 0.21, -6.56], [9.02, 6.38, -8.0], [5.19, 4.62, -8.0], [13.82, 1.92, -6.53], [10.39, 4.4, -6.55], [8.64, 2.22, -8.02], [6.0, 5.06, -3.64], [12.99, 1.5, -5.08], [11.18, 3.9, -5.08], [7.81, 2.67, -3.64], [8.98, 5.42, -3.65], [10.02, 1.16, -5.09], [7.59, 4.38, -3.65], [11.4, 2.18, -5.1], [9.99, 0.2, -3.64], [9.02, 6.37, -5.11], [5.17, 4.61, -5.09], [13.82, 1.96, -3.63], [10.37, 4.39, -3.63], [8.63, 2.18, -5.09], [6.0, 5.06, -0.73], [12.99, 1.51, -2.18], [11.18, 3.91, -2.17], [7.82, 2.68, -0.73], [8.95, 5.44, -0.75], [10.02, 1.15, -2.18], [7.59, 4.39, -0.76], [11.4, 2.19, -2.18], [10.0, 0.21, -0.72], [9.0, 6.38, -2.22], [5.17, 4.61, -2.19], [13.82, 1.98, -0.73], [10.36, 4.42, -0.72], [8.62, 2.17, -2.18], [6.06, 5.07, 2.18], [12.99, 1.53, 0.72], [11.14, 3.94, 0.75], [7.85, 2.76, 2.18], [9.11, 5.67, 2.23], [10.02, 1.17, 0.73], [7.66, 4.46, 2.15], [11.4, 2.22, 0.73], [10.0, 0.22, 2.18], [8.91, 6.43, 0.64], [5.19, 4.6, 0.73], [13.82, 2.01, 2.17], [10.36, 4.43, 2.2], [8.63, 2.2, 0.73], [13.59, 5.05, -6.52], [20.59, 1.54, -7.99], [18.75, 3.93, -7.98], [15.4, 2.62, -6.52], [16.48, 5.36, -6.45], [17.62, 1.17, -7.99], [15.14, 4.3, -6.42], [19.01, 2.22, -7.99], [17.6, 0.22, -6.54], [16.21, 6.28, -7.8], [12.79, 4.59, -8.0], [21.44, 1.99, -6.54], [17.96, 4.42, -6.51], [16.22, 2.19, -7.98], [13.6, 5.05, -3.62], [20.6, 1.53, -5.09], [18.79, 3.92, -5.07], [15.41, 2.66, -3.62], [16.58, 5.41, -3.59], [17.63, 1.15, -5.08], [15.19, 4.37, -3.58], [19.01, 2.2, -5.08], [17.61, 0.2, -3.63], [16.57, 6.35, -5.02], [12.75, 4.61, -5.06], [21.44, 1.97, -3.65], [17.98, 4.4, -3.61], [16.22, 2.14, -5.07], [13.61, 5.07, -0.72], [20.6, 1.51, -2.2], [18.8, 3.9, -2.17], [15.41, 2.67, -0.73], [16.58, 5.43, -0.71], [17.63, 1.15, -2.18], [15.2, 4.39, -0.7], [19.01, 2.19, -2.18], [17.58, 0.2, -0.73], [16.61, 6.37, -2.15], [12.76, 4.62, -2.16], [21.44, 1.97, -0.76], [17.99, 4.41, -0.72], [16.22, 2.17, -2.17], [13.59, 5.01, 2.19], [20.59, 1.51, 0.67], [18.8, 3.91, 0.73], [15.41, 2.69, 2.18], [16.6, 5.44, 2.18], [17.62, 1.15, 0.72], [15.19, 4.43, 2.18], [19.0, 2.19, 0.71], [17.56, 0.21, 2.17], [16.59, 6.39, 0.74], [12.75, 4.67, 0.74], [21.43, 1.99, 2.1], [17.99, 4.42, 2.17], [16.22, 2.19, 0.73], [21.22, 5.07, -6.53], [28.15, 1.55, -8.11], [26.39, 3.93, -7.99], [23.03, 2.67, -6.53], [24.2, 5.42, -6.53], [25.21, 1.16, -8.0], [22.81, 4.39, -6.54], [26.58, 2.22, -8.03], [25.16, 0.22, -6.55], [24.2, 6.38, -7.99], [20.36, 4.65, -7.98], [29.06, 2.05, -6.7], [25.6, 4.41, -6.53], [23.82, 2.2, -8.0], [21.22, 5.06, -3.63], [28.27, 1.31, -5.03], [26.43, 3.86, -5.09], [23.04, 2.67, -3.64], [24.2, 5.41, -3.63], [25.27, 1.13, -5.08], [22.81, 4.38, -3.63], [26.68, 2.15, -5.11], [25.13, 0.19, -3.61], [24.21, 6.36, -5.08], [20.38, 4.62, -5.08], [29.05, 1.93, -3.6], [25.6, 4.38, -3.64], [23.86, 2.18, -5.09], [21.22, 5.07, -0.72], [28.19, 1.49, -2.16], [26.4, 3.89, -2.19], [23.02, 2.68, -0.74], [24.2, 5.43, -0.73], [25.21, 1.14, -2.18], [22.81, 4.4, -0.72], [26.6, 2.17, -2.17], [25.18, 0.19, -0.71], [24.23, 6.37, -2.18], [20.38, 4.62, -2.17], [29.04, 1.95, -0.71], [25.59, 4.4, -0.73], [23.83, 2.19, -2.18], [21.22, 5.07, 2.18], [28.2, 1.51, 0.74], [26.4, 3.91, 0.72], [23.02, 2.67, 2.15], [24.2, 5.44, 2.18], [25.23, 1.16, 0.72], [22.82, 4.39, 2.18], [26.61, 2.19, 0.74], [25.21, 0.2, 2.19], [24.23, 6.39, 0.72], [20.38, 4.62, 0.73], [29.05, 1.96, 2.19], [25.6, 4.4, 2.18], [23.83, 2.18, 0.71]]}}, "run_times": ["r²SCAN relaxation of the crystal's own cell in VASP (14 atoms): 129 s on 16 vCPUs (Intel Xeon).", "r²SCAN relaxation in VASP (182 atoms): 429 s on 32 vCPUs (AMD EPYC).", "a leg of a r²SCAN trajectory in VASP, 27 runs (182 atoms): 254 to 3,780 s each on 32 vCPUs (AMD EPYC, Intel Xeon).", "r²SCAN relaxation after a trajectory, in VASP, 2 runs (182 atoms): 653 to 1,231 s each on 32 vCPUs (AMD EPYC).", "single points in VASP (r²SCAN, PBEsol, RPBE), 3 runs (182 atoms): 175 to 2,126 s each on 32 vCPUs (AMD EPYC).", "single point in VASP (r²SCAN), 4 runs (182 atoms): 226 to 604 s each on 32 vCPUs (AMD EPYC, Intel Xeon).", "single points in VASP (r²SCAN, HSE06), 3 runs (182 atoms): 969 to 1,336 s each on 32 vCPUs (AMD EPYC).", "r²SCAN single point in VASP, with Bader's charges by critic2 (182 atoms): 214 s on 32 vCPUs (AMD EPYC)."]}